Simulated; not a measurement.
{"layers_of": "Me-amd", "formula": "C4H9N2", "series": "Only the coverage changes.", "abbreviations": {"Me-amd": "N,N'-dimethylacetamidinate, C4H9N2"}, "face": "Al₃Sc(111)", "about": "Part of a network of reactions for the thermal atomic layer deposition of Al3Sc on itself. The slab was cut from the crystal at rev-vdW-DF2's lattice (a = 4.094 Å), and is 7.3 Å thick, with its lowest 50% of atoms held and Al and Sc outermost. In rev-vdW-DF2 it had the lowest surface energy of 9 endings of 5 low-index faces that aren't polar, each in its smallest cell, at chemical potentials midway between those of the film's equilibria with its two neighbouring solids. In rev-vdW-DF2's tests of this slab with Cl, CO and an adatom, a finer k-mesh than the energies' moved an energy of adsorption by up to 0.03 eV (2.3%), a wider cell (where the site was the same) by 0.04 eV (2.8%), and more held layers by 0.11 eV (7.6%), where the percentages are of those energies' mean size.", "method": "Plane-wave PAW DFT in our DFT code. rev-vdW-DF2 made the structures and vibrations, from starts that learned potentials proposed, and r²SCAN+rVV10, optB88-vdW and RPBE are single points on those structures. optB88-vdW is close kin to rev-vdW-DF2, so their agreement shows little. RPBE has no dispersion, so it binds large fragments too weakly, to the slab and to each other. A star marks what is adsorbed. Energies are electronic, with no zero-point energy unless they say so. PET-MAD ran with D3 dispersion. The slab is Al84Sc28, with its lowest 56 atoms held, in a cell of 2.03 nm² by 27.5 Å, with a dipole correction. Its k-mesh is 2×2 shifted for structures and 2×2 shifted for energies, which are extrapolated from a Gaussian smearing of 0.2 eV. Each energy had a search for lower electronic states. rev-vdW-DF2's also tested for a magnet, and the other methods have spin only where it found one. Each layer is the lowest that was found with every copy whole and touching the slab, and with no atom of the slab over about 1.8 Å from its site. It has to repeat with the cell, so an order that doesn't fit is missed. Copies may not come within bonding distance, of about 1.25 single bonds, except by metal, Si or B atoms, or as bare P. Nothing here tests a layer against breaking up, or against a compound of the film. The cell holds only a few copies, and some counts can't pack evenly in it. So where the binding jumps, and by how much, depends on the cell as well as on the ligand. ", "known_errors": ["Against 9 binding energies of H, O and small molecules on Ru, Rh and Ir, derived from measurements, the mean absolute error was 0.33 eV (29% of the mean size) in rev-vdW-DF2, 0.49 (43%) in r²SCAN+rVV10, 0.33 (29%) in optB88-vdW and 0.29 (25%) in RPBE. In rev-vdW-DF2, all of them were too strong. RPBE's error is mostly that of NH₃ and two alkanes, which it binds too weakly or not at all. In rev-vdW-DF2, 7 differences between them of over 0.2 eV (0.61 on average) were 25% off, and 100% had the right sign. So rev-vdW-DF2 missed our pass mark (0.2 eV and 25%, with differences under 50% off and 85% right in sign). Trends between faces are barely tested. No measured case had a halogen, a precursor or a large ligand, or was on Mo or a compound.", "Against the 7 densest layers seen in vacuum on Ru and Rh, the mean absolute error was 0.10 of a layer (17% of the mean size) in rev-vdW-DF2, 0.14 (23%) in r²SCAN+rVV10, 0.10 (17%) in optB88-vdW and 0.08 (14%) in RPBE. Ours end where one more molecule binds by under 30 kT, partly at assumed temperatures, and Cl's and Br's were 56% and 31% too dense in rev-vdW-DF2, though slow sticking may limit the measured ones. Against 2 measured falls of binding with coverage on Ru, the mean absolute error was 0.18 eV (41% of the mean size) in rev-vdW-DF2, 0.15 (34%) in r²SCAN+rVV10, 0.18 (40%) in optB88-vdW and 0.07 (16%) in RPBE. So rev-vdW-DF2 met our pass mark (20% in the layers, and 0.2 eV and 50% in the falls). No measured case was of a large ligand, or on Mo or a compound.", "For 42 random fragments and faces, a search twice as long from another seed differed by 0.010 eV a copy on average over 216 counts (4% of their mean change with coverage), and 0.24 at worst, where no atom of the slab had moved by over 0.8 Å. Where one had, it was 0.037 eV a copy on average over 69 counts (11% of their mean change with coverage), and 0.23 at worst.", "In 54 random cases with no spin in the narrower cells, VASP's r²SCAN+rVV10 gave the changes in a copy's mean energy with coverage within 0.011 eV of this program's on average (2.4% of their mean size), and 0.05 eV at worst."], "search": "At each count the learned potential PET-MAD began 80 to 96 relaxations, of ordered and random arrangements and of changes to the lowest. Another learned potential also ranked the lowest, with short anneals. DFT relaxed up to 5 of each count, and a lower one may exist.", "reaction": "4 CH4(g) + 2 NH3(g) → Me-amd* + 6.5 H2(g)", "how_to_read": "A further copy's energy is the mean for those added since the row before. Structures have z from the clean slab's highest atom, and leave out H. Distances between copies leave out H.", "clean_face_in_rev-vdW-DF2": {"sides_Å": [[15.32, 0.0], [-7.66, 13.27]], "repeats_of_its_smallest_cell": 7, "work_function_eV": 4.43, "highest_atoms_Å": "Sc -3.28 9.48 -0.19; Sc 2.19 11.38 -0.19; Sc 1.10 5.69 -0.19; Sc 6.57 7.58 -0.19; Sc -7.66 13.27 -0.19; Sc 5.47 1.90 -0.19; Sc 10.95 3.79 -0.19; Al 11.47 6.64 0.00; Al 1.62 8.54 0.00; Al 0.53 2.85 0.00; Al 6.00 4.75 0.00; Al 7.10 10.43 0.00; Al -2.75 12.33 0.00; Al 10.38 0.95 0.00; Al -1.08 7.60 0.00; Al 4.39 9.50 0.00; Al 3.30 3.81 0.00; Al 8.77 5.71 0.00; Al -5.46 11.39 0.00; Al 7.68 0.02 0.00; Al 13.15 1.92 0.00; Al -0.54 10.41 0.00; Al 4.93 12.30 0.00; Al 3.84 6.62 0.00; Al 9.31 8.51 0.00; Al 2.74 0.93 0.00; Al 8.22 2.83 0.00; Al -1.63 4.72 0.00"}, "layers": [{"copies": 1, "per_nm²": 0.5, "each_further_copy_eV": {"rev-vdW-DF2": 2.71, "r²SCAN+rVV10": 3.25, "optB88-vdW": 2.53, "RPBE": 5.04, "range": "2.51 eV, 74% of their mean size (0.72 eV without RPBE)", "signs": "agree"}, "in_rev-vdW-DF2": {"copies_by_their_bonds": {"C to 1 Al and 1 Sc; N to 1 Al and 1 Sc (×2)": 1}, "bonds_to_the_slab_Å": {"C–Al": "2.08", "C–Sc": "2.45", "N–Al": "1.95 to 1.96", "N–Sc": "2.20 to 2.21"}, "mean_bader_charge_e": -2.23, "work_function_eV": 4.11, "largest_move_of_a_slab_atom_Å": 0.24, "structure_Å": "C 5.61 9.06 2.74; N 5.20 8.39 1.48; C 4.84 6.94 1.55; C 3.96 6.59 2.75; N 6.07 6.07 1.45; C 6.83 5.79 2.68"}}, {"copies": 2, "per_nm²": 1.0, "each_further_copy_eV": {"rev-vdW-DF2": 2.71, "r²SCAN+rVV10": 3.25, "optB88-vdW": 2.51, "RPBE": 5.05, "range": "2.54 eV, 75% of their mean size (0.74 eV without RPBE)", "signs": "agree"}, "mean_of_all_copies_eV": {"rev-vdW-DF2": 2.71, "r²SCAN+rVV10": 3.25, "optB88-vdW": 2.52, "RPBE": 5.05}, "in_rev-vdW-DF2": {"copies_by_their_bonds": {"C to 1 Al and 1 Sc; N to 1 Al and 1 Sc (×2)": 2}, "bonds_to_the_slab_Å": {"C–Al": "2.09", "C–Sc": "2.44 to 2.45", "N–Al": "1.95 to 1.96", "N–Sc": "2.21 to 2.22"}, "to_the_nearest_other_copy_Å": "4.87", "mean_bader_charge_e": -2.24, "work_function_eV": 3.83, "largest_move_of_a_slab_atom_Å": 0.28, "structure_Å": "C -1.52 9.56 2.73; N -1.89 10.25 1.48; C -2.98 11.29 1.55; C -2.83 12.23 2.74; N -4.34 10.66 1.46; C -4.95 10.12 2.69; C 9.95 5.27 2.75; N 9.57 4.59 1.49; C 9.21 3.14 1.55; C 8.33 2.78 2.75; N 10.44 2.27 1.46; C 11.22 2.02 2.68"}}, {"copies": 3, "per_nm²": 1.5, "each_further_copy_eV": {"rev-vdW-DF2": 2.65, "r²SCAN+rVV10": 3.19, "optB88-vdW": 2.44, "RPBE": 5.01, "range": "2.57 eV, 77% of their mean size (0.75 eV without RPBE)", "signs": "agree"}, "mean_of_all_copies_eV": {"rev-vdW-DF2": 2.69, "r²SCAN+rVV10": 3.23, "optB88-vdW": 2.49, "RPBE": 5.04}, "in_rev-vdW-DF2": {"copies_by_their_bonds": {"C to 1 Al and 1 Sc; N to 1 Al and 1 Sc (×2)": 3}, "bonds_to_the_slab_Å": {"C–Al": "2.09", "C–Sc": "2.43 to 2.44", "N–Al": "1.95", "N–Sc": "2.21 to 2.22"}, "to_the_nearest_other_copy_Å": "4.86 to 4.87", "mean_bader_charge_e": -2.25, "work_function_eV": 3.59, "largest_move_of_a_slab_atom_Å": 0.27, "structure_Å": "C -1.52 9.57 2.73; N -1.90 10.26 1.49; C -2.98 11.29 1.56; C -2.84 12.24 2.74; N -4.34 10.66 1.47; C -4.95 10.13 2.70; C 0.29 4.13 2.74; N 1.08 4.10 1.50; C 2.52 4.52 1.56; C 3.27 3.93 2.75; N 2.65 6.02 1.47; C 2.50 6.81 2.70; C 9.99 5.27 2.74; N 9.58 4.60 1.50; C 9.22 3.15 1.56; C 8.33 2.79 2.74; N 10.45 2.28 1.46; C 11.23 2.02 2.69"}}, {"copies": 4, "per_nm²": 2.0, "each_further_copy_eV": {"rev-vdW-DF2": 2.84, "r²SCAN+rVV10": 3.4, "optB88-vdW": 2.61, "RPBE": 4.98, "range": "2.37 eV, 69% of their mean size (0.79 eV without RPBE)", "signs": "agree"}, "mean_of_all_copies_eV": {"rev-vdW-DF2": 2.73, "r²SCAN+rVV10": 3.27, "optB88-vdW": 2.52, "RPBE": 5.02}, "in_rev-vdW-DF2": {"copies_by_their_bonds": {"C to 1 Al and 1 Sc; N to 1 Al and 1 Sc (×2)": 3, "N to 1 Al; N to 1 Sc": 1}, "bonds_to_the_slab_Å": {"C–Al": "2.08 to 2.09", "C–Sc": "2.44 to 2.47", "N–Al": "1.95 to 1.96", "N–Sc": "2.21 to 2.23"}, "to_the_nearest_other_copy_Å": "3.37 to 4.64", "mean_bader_charge_e": -1.92, "work_function_eV": 3.23, "largest_move_of_a_slab_atom_Å": 0.3, "structure_Å": "C 0.30 4.14 2.74; N 1.09 4.11 1.50; C 2.53 4.54 1.56; C 3.28 3.95 2.75; N 2.66 6.03 1.47; C 2.51 6.84 2.69; C -1.57 9.49 2.66; N -1.88 10.27 1.46; C -2.95 11.31 1.55; C -2.81 12.23 2.75; N -4.32 10.68 1.46; C -4.95 10.20 2.70; C 9.92 5.32 2.73; N 9.55 4.62 1.49; C 9.19 3.17 1.56; C 8.31 2.82 2.76; N 10.41 2.31 1.45; C 11.21 2.10 2.67; C 1.48 11.36 2.95; N 2.69 11.64 2.16; C 3.81 11.91 2.83; C 3.89 11.75 4.33; N 4.89 12.32 2.16; C 6.10 12.65 2.91"}}, {"copies": 5, "per_nm²": 2.5, "each_further_copy_eV": {"rev-vdW-DF2": 3.37, "r²SCAN+rVV10": 4.02, "optB88-vdW": 3.12, "RPBE": 5.52, "range": "2.40 eV, 60% of their mean size (0.90 eV without RPBE)", "signs": "agree"}, "mean_of_all_copies_eV": {"rev-vdW-DF2": 2.86, "r²SCAN+rVV10": 3.42, "optB88-vdW": 2.64, "RPBE": 5.12}, "in_rev-vdW-DF2": {"copies_by_their_bonds": {"N to 1 Al; N to 1 Sc": 2, "C to 1 Al and 1 Sc; N to 1 Al and 1 Sc (×2)": 2, "C to 1 Sc; N to 1 Al and 1 Sc (×2)": 1}, "bonds_to_the_slab_Å": {"C–Al": "2.08 to 2.09", "C–Sc": "2.46 to 2.65", "N–Al": "1.96 to 2.06", "N–Sc": "2.21 to 2.58"}, "to_the_nearest_other_copy_Å": "3.33 to 3.78", "mean_bader_charge_e": -1.49, "work_function_eV": 2.73, "largest_move_of_a_slab_atom_Å": 0.32, "structure_Å": "C 1.40 11.30 2.92; N 2.61 11.61 2.16; C 3.72 11.89 2.84; C 3.77 11.76 4.35; N 4.81 12.31 2.19; C 5.99 12.67 2.97; C 9.84 5.31 2.76; N 9.52 4.62 1.50; C 9.15 3.17 1.56; C 8.28 2.81 2.76; N 10.38 2.31 1.46; C 11.12 2.04 2.69; C 0.20 7.21 2.68; N -0.25 6.53 1.45; C -0.61 5.08 1.54; C -1.49 4.75 2.74; N 0.62 4.21 1.45; C 1.36 3.94 2.69; C -3.32 8.71 2.97; N -3.15 9.93 2.18; C -2.90 11.05 2.85; C -2.90 11.09 4.36; N -2.61 12.18 2.18; C -2.34 13.39 2.95; C 3.82 8.26 2.53; N 4.94 8.74 1.70; C 6.13 8.82 2.34; C 6.29 8.24 3.72; N 7.18 9.40 1.70; C 8.40 9.55 2.52"}}, {"copies": 6, "per_nm²": 3.0, "each_further_copy_eV": {"rev-vdW-DF2": 3.29, "r²SCAN+rVV10": 3.89, "optB88-vdW": 3.0, "RPBE": 5.84, "range": "2.84 eV, 71% of their mean size (0.89 eV without RPBE)", "signs": "agree"}, "mean_of_all_copies_eV": {"rev-vdW-DF2": 2.93, "r²SCAN+rVV10": 3.5, "optB88-vdW": 2.7, "RPBE": 5.24}, "in_rev-vdW-DF2": {"copies_by_their_bonds": {"N to 1 Al; N to 1 Sc": 3, "C to 1 Al and 1 Sc; N to 1 Al and 1 Sc (×2)": 2, "N to 1 Al and 1 Sc (×2)": 1}, "bonds_to_the_slab_Å": {"C–Al": "2.10", "C–Sc": "2.46 to 2.47", "N–Al": "1.96 to 2.10", "N–Sc": "2.19 to 2.70"}, "to_the_nearest_other_copy_Å": "3.28 to 3.44", "mean_bader_charge_e": -1.38, "work_function_eV": 2.54, "largest_move_of_a_slab_atom_Å": 0.35, "structure_Å": "C 0.14 7.25 2.69; N -0.21 6.55 1.44; C -0.56 5.09 1.54; C -1.37 4.75 2.78; N 0.67 4.24 1.41; C 1.56 4.09 2.57; C 6.18 5.67 3.05; N 5.79 4.54 2.21; C 5.31 3.44 2.83; C 4.97 3.52 4.30; N 5.17 2.30 2.16; C 4.82 1.12 2.94; C 9.91 5.28 2.76; N 9.53 4.58 1.52; C 9.25 3.11 1.60; C 8.50 2.67 2.85; N 10.51 2.31 1.44; C 11.35 2.14 2.63; C 8.36 13.62 3.00; N 7.21 13.20 2.20; C 6.10 12.87 2.87; C 6.04 13.06 4.37; N 5.03 12.40 2.20; C 3.89 11.90 2.95; C 3.65 8.34 2.53; N 4.80 8.80 1.75; C 5.92 9.09 2.43; C 5.99 9.04 3.93; N 7.03 9.43 1.73; C 8.22 9.69 2.55; C -3.78 8.88 2.97; N -2.75 9.56 2.18; C -1.74 10.13 2.84; C -1.70 10.18 4.35; N -0.73 10.68 2.14; C 0.33 11.33 2.90"}}, {"copies": 7, "per_nm²": 3.4, "each_further_copy_eV": {"rev-vdW-DF2": 4.38, "r²SCAN+rVV10": 5.04, "optB88-vdW": 4.01, "RPBE": 7.0, "range": "2.99 eV, 59% of their mean size (1.03 eV without RPBE)", "signs": "agree"}, "mean_of_all_copies_eV": {"rev-vdW-DF2": 3.14, "r²SCAN+rVV10": 3.72, "optB88-vdW": 2.89, "RPBE": 5.49}, "in_rev-vdW-DF2": {"copies_by_their_bonds": {"N to 1 Al; N to 1 Sc": 4, "N to 1 Al (×2)": 2, "C to 1 Al and 1 Sc; N to 1 Al and 1 Sc (×2)": 1}, "bonds_to_the_slab_Å": {"C–Al": "2.08", "C–Sc": "2.54", "N–Al": "1.93 to 2.07", "N–Sc": "2.22 to 2.27"}, "to_the_nearest_other_copy_Å": "3.08 to 3.28", "mean_bader_charge_e": -1.13, "work_function_eV": 2.31, "largest_move_of_a_slab_atom_Å": 0.48, "structure_Å": "C 14.09 2.45 3.14; N 12.93 2.00 2.37; C 11.77 1.88 3.01; C 11.73 2.09 4.51; N 10.64 1.60 2.35; C 9.40 1.80 3.09; C 9.61 12.14 3.17; N 9.47 10.97 2.32; C 9.26 9.80 2.94; C 9.16 9.81 4.45; N 9.10 8.66 2.25; C 8.93 7.44 3.03; C 1.37 11.49 3.01; N 2.60 11.60 2.23; C 3.72 11.77 2.93; C 3.69 11.62 4.44; N 4.87 12.04 2.30; C 6.10 12.19 3.06; C -2.59 9.96 2.88; N -3.01 8.81 2.09; C -3.17 7.65 2.74; C -2.84 7.56 4.22; N -3.59 6.57 2.06; C -3.90 5.33 2.76; C 6.51 3.84 2.99; N 6.29 5.02 2.15; C 6.06 6.18 2.80; C 5.91 6.14 4.30; N 5.97 7.31 2.10; C 5.65 8.53 2.84; C 6.38 0.22 2.81; N 5.34 0.86 2.03; C 4.24 1.23 2.69; C 4.19 1.13 4.20; N 3.19 1.67 1.99; C 2.18 2.41 2.74; C 2.96 5.83 2.64; N 2.51 6.45 1.39; C 1.44 7.48 1.51; C 1.51 8.30 2.78; N 0.09 6.83 1.35; C -0.34 5.98 2.46"}}, {"copies": 8, "per_nm²": 3.9, "each_further_copy_eV": {"rev-vdW-DF2": 5.87, "r²SCAN+rVV10": 6.39, "optB88-vdW": 5.67, "RPBE": 9.47, "range": "3.80 eV, 55% of their mean size (0.72 eV without RPBE)", "signs": "agree"}, "mean_of_all_copies_eV": {"rev-vdW-DF2": 3.48, "r²SCAN+rVV10": 4.05, "optB88-vdW": 3.24, "RPBE": 5.99}, "in_rev-vdW-DF2": {"copies_by_their_bonds": {"N to 1 Al; N to 1 Sc": 6, "N to 1 Al; N to 1 Al and 1 Sc": 1, "N to 1 Al (×2)": 1}, "bonds_to_the_slab_Å": {"N–Al": "1.97 to 2.07", "N–Sc": "2.24 to 2.74"}, "to_the_nearest_other_copy_Å": "2.92 to 3.09", "mean_bader_charge_e": -0.94, "work_function_eV": 2.09, "largest_move_of_a_slab_atom_Å": 0.46, "structure_Å": "C 14.10 2.36 2.95; N 12.93 2.10 2.12; C 11.74 2.11 2.71; C 11.69 2.39 4.19; N 10.60 1.92 1.99; C 9.35 1.89 2.77; C -4.94 15.84 2.82; N -5.40 14.70 2.05; C -6.06 13.74 2.70; C -6.09 13.69 4.21; N -6.70 12.81 1.98; C -6.85 11.54 2.66; C 0.63 8.28 3.22; N 1.81 8.57 2.43; C 2.94 8.88 3.08; C 2.97 8.85 4.60; N 4.04 9.20 2.41; C 5.22 9.45 3.21; C 7.62 5.84 2.43; N 6.36 6.41 1.98; C 5.33 6.19 2.81; C 5.55 5.98 4.30; N 4.10 6.17 2.33; C 3.03 5.74 3.21; C -0.06 5.23 2.25; N -1.40 5.10 1.77; C -2.47 5.28 2.55; C -2.31 5.83 3.96; N -3.66 4.96 2.06; C -4.82 5.20 2.90; C 0.92 11.73 2.80; N 2.22 11.83 2.14; C 3.28 12.13 2.90; C 3.15 12.28 4.40; N 4.48 12.32 2.33; C 5.58 12.62 3.23; C 8.30 8.58 3.17; N 9.44 8.65 2.27; C 10.65 8.77 2.85; C 10.71 8.81 4.36; N 11.71 8.91 2.07; C 13.03 8.74 2.62; C 5.94 2.98 2.82; N 5.69 1.74 2.11; C 5.60 0.65 2.87; C 5.91 0.72 4.35; N 5.22 -0.53 2.33; C 4.84 -1.56 3.28"}}, {"copies": 9, "per_nm²": 4.4, "each_further_copy_eV": {"rev-vdW-DF2": 7.6, "r²SCAN+rVV10": 8.22, "optB88-vdW": 7.43, "RPBE": 10.76, "range": "3.33 eV, 39% of their mean size (0.79 eV without RPBE)", "signs": "agree"}, "mean_of_all_copies_eV": {"rev-vdW-DF2": 3.94, "r²SCAN+rVV10": 4.52, "optB88-vdW": 3.7, "RPBE": 6.52}, "in_rev-vdW-DF2": {"copies_by_their_bonds": {"N to 1 Al; N to 1 Sc": 2, "N to 1 Al (×2)": 2, "C to 1 Sc; H to 1 Sc; N to 1 Al": 1, "C to 1 Sc; H to 1 Sc (×2); N to 1 Al": 1, "C to 1 Sc; H to 1 Sc; N to 1 Al; N to 1 Sc": 1, "C to 1 Sc; N to 1 Sc (×2)": 1, "N to 1 Al; N to 1 Al and 1 Sc": 1}, "bonds_to_the_slab_Å": {"C–Sc": "2.64 to 2.81", "H–Sc": "2.19 to 2.29", "N–Al": "1.94 to 2.08", "N–Sc": "2.24 to 2.59"}, "to_the_nearest_other_copy_Å": "2.77 to 2.92", "mean_bader_charge_e": -0.93, "work_function_eV": 2.32, "largest_move_of_a_slab_atom_Å": 0.65, "structure_Å": "C 6.61 1.05 2.74; N 6.41 2.36 2.18; C 6.46 3.45 2.93; C 6.80 3.40 4.40; N 6.25 4.63 2.35; C 6.33 5.81 3.18; C 0.44 0.87 2.44; N 0.67 2.30 2.50; C 0.52 2.92 3.71; C 0.13 2.14 4.95; N 0.65 4.23 3.79; C 0.49 4.85 5.08; C -3.80 10.05 2.23; N -5.03 10.77 2.40; C -5.39 11.06 3.69; C -4.34 11.05 4.80; N -6.62 11.40 3.97; C -6.94 11.70 5.35; C -1.96 6.69 2.55; N -1.47 7.86 1.84; C -1.13 8.92 2.59; C -1.14 8.75 4.10; N -0.81 10.08 2.01; C -0.74 11.27 2.82; C 1.40 6.85 2.08; N 1.77 8.17 1.67; C 2.08 9.14 2.54; C 2.35 8.80 3.99; N 2.18 10.38 2.09; C 2.35 11.39 3.12; C 9.80 7.92 3.29; N 8.80 8.34 2.31; C 7.58 8.63 2.78; C 7.36 8.77 4.27; N 6.56 8.70 1.92; C 5.21 8.84 2.48; C 9.80 1.78 3.02; N 10.79 1.07 2.22; C 11.75 0.42 2.90; C 11.84 0.58 4.41; N 12.57 -0.43 2.29; C 13.45 -1.23 3.14; C 13.26 3.09 2.70; N 12.16 3.66 2.01; C 11.33 4.42 2.69; C 11.50 4.72 4.18; N 10.38 4.96 1.93; C 9.11 5.14 2.56; C 3.73 0.12 2.72; N 3.68 1.33 1.91; C 3.52 2.44 2.67; C 3.43 2.31 4.18; N 3.50 3.63 2.11; C 3.51 4.78 2.99"}}], "denser_layers": "The search stopped once further copies bound over 3.5 eV more weakly than a lone one on PET-MAD. Beyond 8 in the cell further copies bind over 3.5 eV more weakly than a lone one in rev-vdW-DF2, so those rows are forced packings. A real layer may saturate well before that.", "whether_the_methods_agree_on_further_copies": {"margin_eV": 0.05, "on_each_member's_sign": {"agree": 9, "disagree": 0}, "on_each_pair's_order": {"agree": 29, "disagree": 3, "too_close_to_tell": 4}}, "run_times": ["a search for a fragment's layers with the learned potential PET-MAD (247 atoms): 7,625 s on 16 vCPUs (AMD EPYC).", "anneals by molecular dynamics, and relaxations with a learned potential, and not DFT, 9 runs (127 to 247 atoms): 103 to 163 s each on one shared H100.", "relaxations with a learned potential, and not DFT, 9 runs (127 to 247 atoms): 1 to 6 s each on one shared H100.", "rev-vdW-DF2 relaxation of a slab in our DFT code, 39 runs (112 to 247 atoms): 53 to 759 s each on 16 vCPUs (AMD EPYC).", "rev-vdW-DF2 single point on a slab in our DFT code, with a search for lower electronic states, 11 runs (112 to 247 atoms): 47 to 405 s each on 16 vCPUs (AMD EPYC, Intel Xeon).", "r²SCAN+rVV10 single point on a slab in our DFT code, with a search for lower electronic states, 10 runs (112 to 247 atoms): 153 to 223 s each on 16 vCPUs (AMD EPYC).", "optB88-vdW single point on a slab in our DFT code, with a search for lower electronic states, 10 runs (112 to 247 atoms): 37 to 114 s each on 16 vCPUs (AMD EPYC).", "RPBE single point on a slab in our DFT code, with a search for lower electronic states, 10 runs (112 to 247 atoms): 37 to 62 s each on 16 vCPUs (AMD EPYC)."]}